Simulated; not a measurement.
{"formula": "Ru2O5", "space_group": "C2/m", "property": "Bader charges", "method": {"name": "r²SCAN, with Bader's analysis of the density", "program": "our DFT code", "known_error": "In our tests on over 100 crystals, our DFT code's and VASP's mean charges of an element differed by 0.01 e in the median, and by about 0.3 e at most, in perchlorates, where our DFT code's match a calculation with all the electrons."}, "notes": ["Sites are numbered by element in the order of the structure's list, and are given only where an element's atoms differ by 0.05 e or more.", "A Bader charge is not an oxidation state: in a salt it's usually smaller, and in an alloy it also counts how the atoms share the space.", "Our own script averages the atoms' charges, and gives any maximum of the density on a bond between two like atoms of a non-metal or metalloid to those atoms.", "The remaining notes are on the crystal's structure and ground state.", "r²SCAN can choose the wrong magnetic order, or give one to a crystal that really has none."], "caution": "The crystal's structure or ground state is in some doubt; see the notes after the results.", "values": {"mean_charges_e": {"Ru": 2.12, "O": -0.85}, "charges_of_unlike_sites_e": {"O1": -0.81, "O2": -0.75, "O3": -0.96}, "mean_basin_volumes_Å3": {"Ru": 10.2, "O": 13.3}}, "structure": {"cell": {"a": 9.386, "b": 3.858, "c": 6.118, "beta": 128.14}, "sites": [["Ru", "4i", 0.087, 0, 0.8009], ["O", "2a", 0, 0, 0], ["O", "4i", 0.141, 0, 0.5435], ["O", "4i", 0.3558, 0, 0.1358]], "relaxed_in": "r²SCAN", "starting_structure": "a calculated one from the Open Quantum Materials Database"}, "ground_state": {"method": "r²SCAN", "program": "our DFT code", "energy_above_hull_meV_per_atom": 91, "magnetic_order": "antiferromagnetic"}, "notes_on_the_results": {"notes": ["The remaining notes are on the crystal's structure and ground state.", "The crystal's relaxation began in space group P-1 with 7 atoms in the primitive cell, and ended within 0.03 Å of the higher symmetry of space group C2/m.", "The crystal lies 91 meV per atom above another structure of this formula, one from Alexandria in space group C2/c.", "Without a U, the gap in r²SCAN of a compound with moments on an open d shell can be several times too narrow.", "The ground state leaves out spin–orbit coupling, which is strong on Ru, and can change or remove the moments, and with them the order and any gap."]}, "run_times": {"this_property": ["Our DFT code, r²SCAN single point with Bader charges (7 atoms, 480 k-points, spin-polarised): 73 s on 4 vCPUs (AMD EPYC)."]}}